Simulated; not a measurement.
{"formula": "ScMg2In", "space_group": "Amm2", "property": "orbital make-up of the electronic states", "method": {"name": "r²SCAN, with Löwdin's projections of the states", "program": "our DFT code", "known_error": "In our tests on 61 crystals, our DFT code and VASP agreed within 0.05 eV on a centre and 1 point on a share nine times in ten, but another choice of orbitals often changes a share by 10 to 60% of itself, and typically moves a centre by 0.1 eV, or by 0.3 for an early metal's d and 0.7 for a metal's p."}, "notes": ["Our DFT code projects the states on free atoms' orbitals, made orthogonal by Löwdin's method, and our own script averages over energy, so counts and shares are approximate.", "A shell's centre is the mean energy of the middle 80% of its filled states, over all its element's atoms, and its marks are the means around their 10% and 90% points. Its count includes its share of the bonds, so a formally empty shell has one too.", "Energies are from the Fermi level, and states are counted down to −17 eV. A shell may have gaps between its marks, so its centre is a mean and needn't be a level. Weight in a distant band can pull a mark far out, and the centre too.", "Densities of states are of both spins, and are converged to about 5%, except beside narrow peaks and in dips. Those at the Fermi level are averaged over about 0.1 eV, so beside a steep edge they take in its tail.", "The rest of the states lies in shells that aren't named, such as most elements' outer s, or in no orbital, as between the atoms. Most metals' empty p shells aren't projected on, so their neighbours' counts and shares take in part of that weight.", "The d shell of Sc is wide enough to take in part of the neighbours' states, so its weight in the filled states and at the Fermi level can be too high.", "These states are calculated without spin–orbit coupling, which would split In 5p."], "caution": "The crystal's structure or ground state is in some doubt; see the notes after the results.", "values": {"filled_shells": {"Sc 3d": {"electrons_per_atom": 2.1, "centre_eV": -1.22, "lower_mark_eV": -3.8, "upper_mark_eV": -0.2}, "In 5s": {"electrons_per_atom": 1.5, "centre_eV": -5.8, "lower_mark_eV": -7.6, "upper_mark_eV": -2.6}, "In 5p": {"electrons_per_atom": 3.2, "centre_eV": -2.32, "lower_mark_eV": -4.9, "upper_mark_eV": -0.7}}, "states_at_the_fermi_level_per_eV_per_atom": 0.42, "mean_states_per_eV_per_atom_in_ranges_from_the_fermi_level": {"−1.5 to 0 eV": 0.56, "−0.3 to 0 eV": 0.45, "0 to 0.3 eV": 0.4, "0 to 1.5 eV": 0.62}, "shares_at_the_fermi_level_percent": {"Sc 3d": 55, "In 5p": 16, "In 5s": 1, "the rest": 28}, "states_at_the_fermi_level_per_eV_per_atom_of_its_element": {"Sc 3d": 0.92, "In 5s": 0.018, "In 5p": 0.26}}, "structure": {"cell": {"a": 4.74, "b": 7.88, "c": 9.547}, "sites": [["Sc", "4d", 0, 0.2309, 0], ["Mg", "2a", 0, 0, 0.2616], ["Mg", "2b", 0.5, 0, 0.4942], ["Mg", "4e", 0.5, 0.231, 0.7605], ["In", "2a", 0, 0, 0.7292], ["In", "2b", 0.5, 0, 0.032]], "relaxed_in": "r²SCAN", "starting_structure": "a calculated one from the Open Quantum Materials Database"}, "ground_state": {"method": "r²SCAN", "program": "our DFT code", "energy_above_hull_meV_per_atom": 29, "magnetic_order": "none"}, "notes_on_the_results": {"notes": ["Within 1.5 eV of the Fermi level the density of states, per eV and atom and averaged over about 0.1 eV, is highest (1.12) at the upper end of that range. Within 1.5 eV of the Fermi level it is lowest (0.40) at +0.15 eV.", "The remaining notes are on the crystal's structure and ground state.", "The crystal's relaxation moved far from the starting structure.", "The crystal lies 29 meV per atom above another structure of this formula, one from Alexandria in space group P4/mmm."]}, "run_times": {"this_property": ["Our DFT code, r²SCAN single point with density of states (8 atoms, 288 k-points, 1,694-point k-mesh for the density of states): 39 s on 16 vCPUs (Intel Xeon)."]}}